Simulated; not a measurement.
{"formula": "CsNa2TlF6", "space_group": "R3", "property": "Bader charges", "method": {"name": "r²SCAN, with Bader's analysis of the density", "program": "our DFT code", "known_error": "In our tests on over 100 crystals, our DFT code's and VASP's mean charges of an element differed by 0.01 e in the median, and by about 0.3 e at most, in perchlorates, where our DFT code's match a calculation with all the electrons."}, "notes": ["A Bader charge is not an oxidation state: in a salt it's usually smaller, and in an alloy it also counts how the atoms share the space.", "Our own script averages the atoms' charges, and gives any maximum of the density on a bond between two like atoms of a non-metal or metalloid to those atoms.", "The values leave out spin–orbit coupling.", "The remaining notes are on the crystal's structure and ground state.", "The gap of a halide in r²SCAN is typically 25 to 35% too narrow, by our tests."], "values": {"mean_charges_e": {"Cs": 0.92, "Na": 0.91, "Tl": 1.89, "F": -0.77}, "mean_basin_volumes_Å3": {"Cs": 33.6, "Na": 8.5, "Tl": 16.1, "F": 17.0}}, "structure": {"cell": {"a": 6.004, "c": 16.288}, "sites": [["Cs", "3a", 0, 0, 0], ["Na", "3a", 0, 0, 0.2237], ["Na", "3a", 0, 0, 0.7388], ["Tl", "3a", 0, 0, 0.5384], ["F", "9b", 0.0097, 0.328, 0.4778], ["F", "9b", 0.1487, 0.7889, 0.297]], "relaxed_in": "r²SCAN", "starting_structure": "a calculated one from the Alexandria database"}, "ground_state": {"method": "r²SCAN", "program": "our DFT code", "energy_above_hull_meV_per_atom": 51, "magnetic_order": "none"}, "run_times": {"this_property": ["Our DFT code, r²SCAN single point with Bader charges (10 atoms, 6×6×6 k-mesh): 25 s on 4 vCPUs (Intel Xeon)."]}}